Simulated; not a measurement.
{"formula": "CrAgAu6", "space_group": "P4/mmm", "property": "electric field gradients and quadrupole couplings", "method": {"name": "r²SCAN", "program": "dft", "known_error": "These runs use the DFT code's usual PAW data, as the ground state did."}, "notes": ["The gradients are for atoms at rest. Vzz is the tensor's principal value of largest size. A coupling is the size of eQVzz/h, for the isotope's tabulated quadrupole moment Q (Stone, IAEA, INDC(NDS)-0833, 2021). A site's number counts its element's sites in the structure's order.", "Spin–orbit coupling is left out, which can move the gradients at and beside Au. In our tests it moved some heavy elements' by next to nothing, and Bi's in Bi₂Se₃ by over half.", "The gradients are those of the magnetic state, whose order, uneven filling of the orbitals or slight distortion can give a site a gradient or an asymmetry that the structure's symmetry forbids. Where it makes a site's atoms differ, the largest is given. An NQR line leaves out the hyperfine field of that order, which would split it.", "The remaining notes are on the crystal's structure and ground state.", "r²SCAN puts the magnetic metals Cr, Fe and Co too low in energy beside many of their compounds, so one that has been made can seem unstable, most of all where that element is among its competing phases.", "r²SCAN can give a metal moments that are too large, or that the real one lacks, and can choose the wrong order."], "caution": "Some of these results are doubtful; see the notes after them.", "structure": {"cell": {"a": 4.112, "c": 8.158}, "sites": [["Cr", "1a", 0, 0, 0], ["Ag", "1b", 0, 0, 0.5], ["Au", "1c", 0.5, 0.5, 0], ["Au", "1d", 0.5, 0.5, 0.5], ["Au", "4i", 0, 0.5, 0.246]], "relaxed_in": "r²SCAN", "starting_structure": "a calculated one from the Alexandria database"}, "values": {"sites": {"Cr": {"Vzz_1e21_V_per_m2": -0.2, "asymmetry": 0.0, "isotope": "53Cr", "quadrupole_coupling_size_MHz": 0.72, "highest_NQR_line_MHz": 0.36}, "Ag": {"Vzz_1e21_V_per_m2": 0.29, "asymmetry": 0.0}, "Au1": {"Vzz_1e21_V_per_m2": -3.97, "asymmetry": 0.0, "Vzz_axis": "along c", "isotope": "197Au", "quadrupole_coupling_size_MHz": 52.5, "highest_NQR_line_MHz": 26.3}, "Au2": {"Vzz_1e21_V_per_m2": -2.16, "asymmetry": 0.0, "Vzz_axis": "along c", "isotope": "197Au", "quadrupole_coupling_size_MHz": 28.5, "highest_NQR_line_MHz": 14.3}, "Au3": {"Vzz_1e21_V_per_m2": -3.58, "asymmetry": 0.0, "Vzz_axis": "at right angles to c", "isotope": "197Au", "quadrupole_coupling_size_MHz": 47.3, "highest_NQR_line_MHz": 23.6}}}, "ground_state": {"method": "r²SCAN", "program": "dft", "energy_above_hull_meV_per_atom": 12, "magnetic_order": "ferromagnetic"}, "notes_on_the_results": {"notes": ["At Au2, a coarser mesh of k-points changes the gradient by 11%.", "At Au3, a coarser mesh of k-points changes the gradient by 8%.", "By Löwdin's projections in the DFT code, Au1's d orbitals hold 9.73 electrons, and dxy + dx²−y² − (dxz + dyz)/2 − dz² is 0.00, with z along the axis of Vzz; Au2's d orbitals hold 9.79 electrons, and dxy + dx²−y² − (dxz + dyz)/2 − dz² is +0.01, with z along the axis of Vzz; Au3's d orbitals hold 9.76 electrons, and dxy + dx²−y² − (dxz + dyz)/2 − dz² is 0.00, with z along the axis of Vzz. These counts move charge from anions to cations, so they compare only between sites with like neighbours, and to about 0.03 electron. A positive imbalance makes Vzz more positive, but uneven p orbitals, which aren't counted, often outweigh it.", "The gradient at Au1, Au2 and Au3 is less sure than the known error says. Those of linear gold(I) were 11 to 38% too small, and those of square-planar gold(III) up to 1.9 mm/s off, most of all where the measured one is near zero.", "At Cr and Ag, a coarser mesh of k-points may change the gradient by up to a quarter, or by 0.04 × 10²¹ V/m² where it is small."]}, "run_times": {"this_property": ["r²SCAN single point with electric field gradients (8 atoms, 2,744 k-points, spin-polarised): 2.2 min on 16 vCPUs (Intel Xeon).", "r²SCAN single point with electric field gradients on a coarser k-mesh as a check (8 atoms, 1,352 k-points, spin-polarised): 77 s on 4 vCPUs (Intel Xeon).", "r²SCAN single point (8 atoms, 648 k-points, spin-polarised): 50 s on 4 vCPUs (AMD EPYC).", "Together these used 44 vCPU-minutes."]}}